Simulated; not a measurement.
{"formula": "Li2IrO3", "space_group": "C2/m", "property": "cell", "units": {"volume": "Å³ per atom", "a": "Å", "b": "Å", "c": "Å", "β": "degrees"}, "notes": ["A calculated cell leaves out zero-point and thermal expansion, unless its method names them.", "The starting structure is a calculated one from the Open Quantum Materials Database, with 12 atoms in the primitive cell.", "Each ground state has the lowest of a few collinear magnetic orders, which needn't be the real crystal's.", "A method without structure_from relaxed the crystal itself. Its time sums all of its runs on this crystal, with any search of magnetic orders. A method with structure_from starts from that ground state, whose runs its time leaves out, and so does one with relaxed_again_from, which then relaxes the crystal by its own method. Runs on elements and free atoms, which many crystals share, are mostly left out too. Machines differ, so like runs' times can differ severalfold. K-points are counted before symmetry."], "notes_on_several_methods": [{"methods": ["LDA", "PBEsol", "optB86b-vdW", "PBE+D3", "rev-vdW-DF2", "revPBE+D3", "vdW-DF-cx", "vdW-DF3-opt2"], "note": "The ground state's runs didn't search the filling of the open d or f shell, so a state of lower energy, perhaps with a gap, may have been missed."}], "calculated": {"the local density approximation": [{"method": "LDA", "program": "our DFT code", "values": {"volume": 8.57, "a": 4.909, "b": 8.826, "c": 5.014, "β": 108.82}, "magnetic_order": "antiferromagnetic, undecided", "vCPU_hours": 0.89, "longest_run": "Our DFT code, LDA relaxation (24 atoms, 432 k-points, spin-polarised, 6 steps): 76 s on 16 vCPUs (Intel Xeon)"}], "GGAs": [{"method": "AM05", "program": "VASP 6.6.1", "values": {"volume": 8.98, "a": 5.299, "b": 8.406, "c": 5.161, "β": 110.44}, "magnetic_order": "none"}, {"method": "BLYP", "program": "our DFT code", "values": {"volume": 9.6, "a": 5.427, "b": 8.587, "c": 5.322, "β": 111.72}, "magnetic_order": "none", "vCPU_hours": 0.54, "longest_run": "Our DFT code, BLYP single point (24 atoms, 72 k-points, spin-polarised, light settings): 21 s on 4 vCPUs (Intel Xeon)"}, {"method": "PBE", "program": "our DFT code", "values": {"volume": 9.25, "a": 5.347, "b": 8.495, "c": 5.225, "β": 110.71}, "magnetic_order": "none", "vCPU_hours": 0.42, "longest_run": "Our DFT code, PBE relaxation (12 atoms, 360 k-points, spin-polarised, 16 steps): 23 s on 16 vCPUs (AMD EPYC)"}, {"method": "PBEsol", "program": "our DFT code", "values": {"volume": 8.93, "a": 4.952, "b": 8.966, "c": 5.093, "β": 108.62}, "magnetic_order": "antiferromagnetic, undecided", "vCPU_hours": 1.1, "longest_run": "Our DFT code, PBEsol single point (12 atoms, 192 k-points, spin-polarised, light settings): 60 s on 4 vCPUs (Intel Xeon)"}, {"method": "revPBE", "program": "our DFT code", "values": {"volume": 9.5, "a": 5.383, "b": 8.557, "c": 5.292, "β": 110.77}, "magnetic_order": "none", "vCPU_hours": 0.44, "longest_run": "Our DFT code, revPBE relaxation (12 atoms, 360 k-points, spin-polarised, 16 steps): 32 s on 16 vCPUs (AMD EPYC)"}, {"method": "RPBE", "program": "our DFT code", "values": {"volume": 9.55, "a": 5.392, "b": 8.573, "c": 5.306, "β": 110.81}, "magnetic_order": "none", "vCPU_hours": 0.64, "longest_run": "Our DFT code, RPBE relaxation (12 atoms, 360 k-points, spin-polarised, 16 steps): 64 s on 16 vCPUs (Intel Xeon)"}, {"method": "PBEsol, at 300 K with vibrations, on the crystal relaxed again in that", "program": "Our DFT code; the learned potential PET-OMAD; the learned potential PET-MAD; the learned potential PET-OMat", "relaxed_again_from": "r²SCAN", "calculation": "quasi-harmonic phonons", "notes": ["Learned potentials only chose its wavevectors and screened its stability."], "values": {"volume": 9.08}, "details": {"volume": "and 8.87 without them"}, "vCPU_hours": 4.4, "longest_run": "Our DFT code, PBEsol single point (24 atoms, 252 k-points): 23 s on 16 vCPUs (AMD EPYC)"}], "GGAs with dispersion forces": [{"method": "BEEF-vdW", "program": "VASP 6.6.1", "values": {"volume": 9.26}, "magnetic_order": "none"}, {"method": "optB86b-vdW", "program": "VASP 6.6.1", "values": {"volume": 9.09, "a": 5.046, "b": 8.943, "c": 5.113, "β": 109}, "magnetic_order": "ferromagnetic, undecided"}, {"method": "optB88-vdW", "program": "VASP 6.6.1", "values": {"volume": 9.09}, "magnetic_order": "none"}, {"method": "PBE+D3", "program": "our DFT code", "values": {"volume": 8.91, "a": 4.956, "b": 8.967, "c": 5.078, "β": 108.67}, "magnetic_order": "antiferromagnetic, undecided", "vCPU_hours": 1.0, "longest_run": "Our DFT code, PBE+D3 single point (12 atoms, 192 k-points, spin-polarised, light settings): 51 s on 4 vCPUs (Intel Xeon)"}, {"method": "rev-vdW-DF2", "program": "VASP 6.6.1", "values": {"volume": 9.12, "a": 5.054, "b": 8.948, "c": 5.118, "β": 109}, "magnetic_order": "ferromagnetic, undecided"}, {"method": "revPBE+D3", "program": "our DFT code", "values": {"volume": 8.8, "a": 4.938, "b": 8.934, "c": 5.057, "β": 108.78}, "magnetic_order": "antiferromagnetic, undecided", "vCPU_hours": 1.1, "longest_run": "Our DFT code, revPBE+D3 single point (12 atoms, 192 k-points, spin-polarised, light settings): 35 s on 16 vCPUs (Intel Xeon)"}, {"method": "rVV10", "program": "VASP 6.6.1", "values": {"volume": 9.29}, "magnetic_order": "none"}, {"method": "vdW-DF-cx", "program": "VASP 6.6.1", "values": {"volume": 9.07, "a": 5.043, "b": 8.921, "c": 5.12, "β": 109.07}, "magnetic_order": "ferromagnetic, undecided"}, {"method": "vdW-DF2", "program": "VASP 6.6.1", "values": {"volume": 9.75, "a": 5.451, "b": 8.66, "c": 5.328, "β": 111.5}, "magnetic_order": "none"}, {"method": "vdW-DF3-opt2", "program": "VASP 6.6.1", "values": {"volume": 9.05, "a": 5.034, "b": 8.938, "c": 5.103, "β": 108.96}, "magnetic_order": "ferromagnetic, undecided"}], "meta-GGAs": [{"method": "LAK", "program": "VASP 6.6.1", "values": {"volume": 9.28, "a": 5.101, "b": 8.991, "c": 5.13, "β": 108.8}, "magnetic_order": "antiferromagnetic"}, {"method": "MS2", "program": "VASP 6.6.1", "values": {"volume": 8.82}, "magnetic_order": "none"}, {"method": "r²SCAN", "program": "our DFT code", "values": {"volume": 8.89}, "magnetic_order": "none", "vCPU_hours": 2.6, "longest_run": "Our DFT code, r²SCAN relaxation (24 atoms, 192 k-points, spin-polarised, 13 steps): 98 s on 16 vCPUs (AMD EPYC)"}, {"method": "r²SCAN", "program": "VASP 6.6.1", "values": {"volume": 8.99, "a": 5.051, "b": 8.867, "c": 5.096, "β": 109.01}, "magnetic_order": "antiferromagnetic"}, {"method": "r²SCAN+D3", "program": "our DFT code", "values": {"volume": 8.74}, "magnetic_order": "none", "vCPU_hours": 2.5, "longest_run": "Our DFT code, r²SCAN+D3 single point (12 atoms, 192 k-points, spin-polarised, light settings): 2.4 min on 4 vCPUs (Intel Xeon)"}, {"method": "r²SCAN+D4", "program": "our DFT code", "values": {"volume": 8.8}, "magnetic_order": "none", "vCPU_hours": 3.5, "longest_run": "Our DFT code, r²SCAN+D4 single point (12 atoms, 192 k-points, spin-polarised, light settings): 2.2 min on 4 vCPUs (Intel Xeon)"}, {"method": "r²SCAN+rVV10", "program": "our DFT code", "values": {"volume": 8.79}, "magnetic_order": "none", "vCPU_hours": 2.7, "longest_run": "Our DFT code, r²SCAN+rVV10 relaxation (24 atoms, 192 k-points, spin-polarised, 14 steps): 1.9 min on 16 vCPUs (Intel Xeon)"}, {"method": "SCAN", "program": "VASP 6.6.1", "values": {"volume": 8.94, "a": 5.04, "b": 8.864, "c": 5.08, "β": 108.98}, "magnetic_order": "antiferromagnetic"}], "hybrid functionals": [{"method": "B3LYP", "program": "our DFT code", "values": {"volume": 9.13}, "magnetic_order": "none", "vCPU_hours": 36, "longest_run": "Our DFT code, B3LYP relaxation (24 atoms, 40 k-points, spin-polarised, 8 steps): 88 min on 16 vCPUs (Intel Xeon)"}, {"method": "HSE06", "program": "our DFT code", "values": {"volume": 9.1, "a": 5.178, "b": 8.794, "c": 5.116, "β": 110.29}, "magnetic_order": "ferromagnetic", "vCPU_hours": 29, "longest_run": "Our DFT code, HSE06 relaxation (24 atoms, 40 k-points, spin-polarised, 12 steps): 63 min on 16 vCPUs (AMD EPYC)"}, {"method": "HSE06+D3", "program": "our DFT code", "values": {"volume": 8.62, "a": 5.024, "b": 8.703, "c": 5.014, "β": 109.39}, "magnetic_order": "antiferromagnetic", "vCPU_hours": 33, "longest_run": "Our DFT code, HSE06+D3 relaxation (24 atoms, 48 k-points, spin-polarised, 9 steps): 73 min on 16 vCPUs (Intel Xeon)"}, {"method": "HSEsol", "program": "our DFT code", "values": {"volume": 8.8, "a": 5.042, "b": 8.771, "c": 5.055, "β": 109.21}, "magnetic_order": "antiferromagnetic", "vCPU_hours": 38, "longest_run": "Our DFT code, HSEsol relaxation (24 atoms, 40 k-points, spin-polarised, 9 steps): 1.7 h on 16 vCPUs (Intel Xeon)"}, {"method": "PBE0", "program": "our DFT code", "values": {"volume": 9.11, "a": 5.177, "b": 8.805, "c": 5.113, "β": 110.24}, "magnetic_order": "antiferromagnetic, undecided", "vCPU_hours": 46, "longest_run": "Our DFT code, PBE0 relaxation (24 atoms, 40 k-points, spin-polarised, 11 steps): 1.9 h on 16 vCPUs (Intel Xeon)"}, {"method": "r²SCAN0", "program": "our DFT code", "values": {"volume": 8.97, "a": 5.149, "b": 8.788, "c": 5.066, "β": 110.13}, "magnetic_order": "antiferromagnetic, undecided", "vCPU_hours": 35, "longest_run": "Our DFT code, r²SCAN0 relaxation (24 atoms, 40 k-points, spin-polarised, 9 steps): 75 min on 16 vCPUs (AMD EPYC)"}, {"method": "r²SCANh", "program": "our DFT code", "values": {"volume": 8.79}, "magnetic_order": "none", "vCPU_hours": 24, "longest_run": "Our DFT code, r²SCANh relaxation (24 atoms, 40 k-points, spin-polarised, 7 steps): 57 min on 16 vCPUs (Intel Xeon)"}]}, "without_a_value": [{"methods": ["revTPSS in VASP"], "why": "Our set-up doesn't run it."}, {"methods": ["r²SCAN-L in VASP"], "why": "Our set-up doesn't run it."}, {"methods": ["OFR2 in VASP"], "why": "Our set-up doesn't run it."}], "notes_on_the_results": {"notes_on_several_methods": [{"methods": ["BEEF-vdW", "optB88-vdW", "rVV10", "MS2", "r²SCAN in our DFT code", "r²SCAN+D3", "r²SCAN+D4", "r²SCAN+rVV10", "B3LYP", "r²SCANh"], "note": "Its relaxed structure has space group P-1."}]}}